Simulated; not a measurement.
{"compound": "BiBr3", "formula": "BiBr3", "g_per_mol": 448.7, "ligands_with_charges_guessed_from_their_bond_lengths": {"Br": "[Br-], bound by 1 Br"}, "crystal": "The start is a measured structure (von Benda, 1980, Zeitschrift fuer Kristallographie (149,1979-) 151 271; COD 8103605). As it's used here, it's in P2_1/c and is made of molecules, with 4 BiBr3 in a primitive cell.", "method": "Plane-wave PAW DFT in VASP 6.6.1, at 520 eV, without spin–orbit coupling. rev-vdW-DF2 relaxed the crystal, with its cell and in its starting symmetry unless a mode at Γ proved clearly unstable, and the free molecule. r²SCAN-D4, r²SCAN+rVV10 and, in all but the dearest crystals, PBE0-D4 are single points on those structures. The compound is taken to stay this crystal and to evaporate whole: melting, other crystal forms, the loss of a ligand and decomposition weren't calculated, so a value doesn't show that it can be sublimed. Each molecule is in a cube that keeps it over 9 Å from its images, with a dipole correction. The crystal's k-mesh is 3×2×2 for its energies, in a primitive cell of 6.8×8.0×9.7 Å. PBE0's exact exchange is cut off at 7 Å in both phases. No larger or smaller molecule was tried in the vapour. Every method shares rev-vdW-DF2's harmonic vibrations. The crystal has no thermal expansion or disorder, which overstates the entropy of sublimation and the pressure. The gas is ideal, with one conformer and any mirror image. Above its melting point the real pressure is the liquid's, which is lower. The vibrations come from finite differences, of 0.015 Å in the gas and 0.015 Å in the crystal, in a cell of 96 atoms at one k-point, with Phonopy and no dipole–dipole correction. Imaginary modes count as real, and none as under 8 cm⁻¹.", "known_errors": ["In a check against measurements, rev-vdW-DF2 met our marks for enthalpies and temperatures, but missed our mark for changes between like compounds. They're mostly halides, carbonyls, cyclopentadienyls and β-diketonates, with no amide or alkoxide. Some vibrations, single points and gases' shapes were redone after its first scores.", "On 69 measured crystals the enthalpy's mean error was 13% in rev-vdW-DF2, 13% in r²SCAN-D4, 19% in r²SCAN+rVV10 and 11% in PBE0-D4, with biases of +8%, +3%, +17% and +3%. Part of that is the measurements', as two of one compound differ by 13% on average, in the 39 that have several. In rev-vdW-DF2 the change between 92 like pairs was off by 14 kJ/mol (81% of its mean size), with the right sign in 40 of the 53 changes of 10 kJ/mol or more.", "On 29, the kelvins at which a measured pressure is reached were off by 8%, 12%, 8% and 12%, in that order of methods, and the pressures by a mean 1.0, 1.6, 1.0 and 1.7 powers of ten. For the 16 metal-organics, hypothetical packings included, log10 of the calculated pressure over the measured one averaged +1.2, +1.9, +0.1 and +2.4, and 9 M(acac)3's entropies of sublimation were 12 to 20% too high, which r²SCAN+rVV10's high enthalpies offset.", "Hypothetical packings were off by 24% in 25 enthalpies and 15% in 6 temperatures, in rev-vdW-DF2. The worst temperature, ZrBr4's, was off by -44%.", "A second DFT program, our DFT code, repeated 44 early crystals' static energies on the same structures. It differed by a mean 1.5% in r²SCAN+rVV10, but was always lower in rev-vdW-DF2: by 4 to 7% for compounds with carbon, and by up to 18% for halides.", "In small crystals, 680 eV (six tested) or finer grids (five) moved the static energies by 0.6% at most. Another 3 Å on the least vacuum and the mesh's least repeat (eleven) moved them by up to 0.3%, or 2% in SbI3. A larger cell for the vibrations moved six crystals' entropies by up to 1.6%, and their lowest optical modes by up to 7%, but in 39 whose first cell had forces of over 0.04 eV/Å it moved the entropy by up to 6%, and in 17 of those a low mode by 10 to 58%. ", "For a random 30 early molecules of over 35 atoms, a longer search of the gas's shapes, from another seed, gained at most 0.6 kJ/mol (0.3% of the static energy). "], "spin": {"net_unpaired_electrons": "0", "about": "No other spin of the crystal's own molecule was calculated."}, "sublimation": [{"change": "BiBr3, crystal → BiBr3, gas", "static_energy_kJ_per_mol": {"rev-vdW-DF2": 130.5, "r²SCAN-D4": 115.3, "r²SCAN+rVV10": 129.3, "PBE0-D4": 135.4, "range": "20.1 kJ/mol, 16% of their mean size"}, "enthalpy_at_298_K_kJ_per_mol": {"rev-vdW-DF2": 125.6, "r²SCAN-D4": 110.5, "r²SCAN+rVV10": 124.4, "PBE0-D4": 130.6, "range": "20.1 kJ/mol, 16% of their mean size"}, "entropy_at_298_K_and_1_bar_J_per_mol_K": 192, "zero_point_change_kJ_per_mol": -1.6}], "vapour_pressure_over_the_crystal": {"°C": [25, 200, 250, 300], "log10_Pa": {"rev-vdW-DF2": [-7.0, 1.1, 2.4, 3.4], "r²SCAN-D4": [-4.3, 2.8, 3.9, 4.8], "r²SCAN+rVV10": [-6.8, 1.2, 2.5, 3.5], "PBE0-D4": [-7.9, 0.5, 1.9, 3.0], "range": [3.6, 2.3, 2.0, 1.8]}, "K_at_which_it_is_133_Pa_(1_Torr)": {"rev-vdW-DF2": 513, "r²SCAN-D4": 449, "r²SCAN+rVV10": 508, "PBE0-D4": 534, "range": "85 K, 17% of their mean size"}}, "parts_of_the_first_static_energy_kJ_per_mol": {"parting_the_rigid_molecules_in_rev-vdW-DF2": 238.5, "their_relaxing_in_the_gas_in_rev-vdW-DF2": -108.0, "the_D4_term_of_r²SCAN-D4": 39.6, "the_D4_term_of_PBE0-D4": 99.0}, "in_rev-vdW-DF2": {"mean_bonds_Å": {"measured": {"Bi–Br": 2.662}, "relaxed_crystal": {"Bi–Br": 2.852}, "gas": {"Bi–Br": 2.61}}, "crystal": {"joining": "Unlike in its start, a metal is now within bonding distance of another molecule's atom, so the relaxed crystal's molecules are joined.", "density_g_per_cm3": 5.964, "short_contacts_between_molecules_Å": {"Br···Br": 3.48, "Bi···Br": 2.97}, "lowest_optical_modes_at_Γ_cm-1": "24 31 33 38 40 43 46 49 52 53 57 61", "space_group": "P2_1/c", "hall_symbol": "-P 2ybc", "cell_Å_and_degrees": [6.77, 9.674, 8.028, 90.0, 108.109, 90.0], "fractional_sites": "Bi 0.5114 0.7099 0.6390; Br 0.7152 0.4427 0.6920; Br 0.8313 0.7586 0.9588; Br 0.2753 0.5839 0.8315"}, "gas": {"BiBr3": {"search": "The learned potential OrbMol-v2 relaxed 8 shaken starts, with any groups turned, and no other isomer tried. DFT relaxed the shape that it has in the crystal's start, and the potential's lowest. They ended within 0.3 kJ/mol.", "ligand_atoms_at_bonding_distance": "Bi has 3 Br", "dipole_D": 3.19, "symmetry_within_0.3_Å": {"symmetry_number": 3}, "lowest_modes_cm-1": "60 60 73 207 207 217", "structure_Å": "Bi 0.366 0.373 -0.400; Br -2.225 0.677 -0.462; Br 0.504 -2.220 -0.664; Br 0.763 0.567 2.172"}}}, "doubts": ["Some of these results are doubtful; see the notes after them."], "notes_on_the_results": {"doubts": ["In the relaxed crystal Bi–Br is over 4% from the measured length, so the spin, the functional or the measured structure may be wrong.", "In the gas Bi–Br is over 6% from the crystal's length, so the molecule's own bonding changes as it leaves."]}, "run_times": ["r²SCAN single point on a molecule, to choose its spin, in VASP (4 atoms): 31 s on 16 vCPUs (AMD EPYC).", "rev-vdW-DF2 relaxation of a crystal and its cell in VASP (16 atoms): 240 s on 16 vCPUs (AMD EPYC).", "rev-vdW-DF2 force constants of a crystal by finite differences in VASP (96 atoms): 6,516 s on 16 vCPUs (AMD EPYC).", "phonons and free energies from the force constants, in Phonopy (16 atoms): 2 s on 4 vCPUs (Intel Xeon).", "single points on a crystal, up to r²SCAN+rVV10, in VASP (16 atoms): 146 s on 16 vCPUs (Intel Xeon).", "single points on a crystal, up to PBE0, in VASP (16 atoms): 948 s on 16 vCPUs (AMD EPYC).", "rev-vdW-DF2 single point on a molecule in its crystal's shape, in VASP (4 atoms): 63 s on 16 vCPUs (AMD EPYC).", "a search of a molecule's shapes, with the learned potential OrbMol-v2 (4 atoms): 13 s on 8 vCPUs (AMD EPYC).", "rev-vdW-DF2 relaxation of a molecule in VASP, 2 runs (4 atoms): 104 to 133 s each on 16 vCPUs (AMD EPYC).", "rev-vdW-DF2 force constants of a molecule by finite differences in VASP (4 atoms): 267 s on 16 vCPUs (AMD EPYC).", "single points on a molecule, up to r²SCAN+rVV10, in VASP (4 atoms): 148 s on 16 vCPUs (AMD EPYC).", "single points on a molecule, up to PBE0, in VASP (4 atoms): 60 s on 16 vCPUs (AMD EPYC)."]}